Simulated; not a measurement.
{"formula": "Au6GaSn2", "space_group": "C2/m", "property": "Mössbauer parameters", "of": {"nucleus": "197Au"}, "method": {"name": "r²SCAN", "program": "dft", "known_error": "Those of linear gold(I) were 11 to 38% too small, and those of square-planar gold(III) up to 1.9 mm/s off, most of all where the measured one is near zero."}, "notes": ["Spin–orbit coupling is left out, which can move the gradients at and beside Au and Sn. In our tests it moved some heavy elements' by next to nothing, and Bi's in Bi₂Se₃ by over half."], "structure": {"cell": {"a": 12.542, "b": 4.26, "c": 8.309, "beta": 120.04}, "sites": [["Au", "4i", 0.1157, 0, 0.807], ["Au", "4i", 0.2701, 0, 0.2937], ["Au", "4i", 0.3712, 0, 0.9546], ["Ga", "2a", 0, 0, 0], ["Sn", "4i", 0.1274, 0, 0.4665]], "relaxed_in": "r²SCAN", "starting_structure": "a calculated one from the Alexandria database"}, "values": {"sites": {"Au1": {"isomer_shift_mm_per_s": null, "quadrupole_splitting_mm_per_s": -0.89, "Vzz_1e21_V_per_m2": -8.42, "asymmetry": 0.1, "Vzz_axis": "along a"}, "Au2": {"isomer_shift_mm_per_s": null, "quadrupole_splitting_mm_per_s": -1.14, "Vzz_1e21_V_per_m2": -9.75, "asymmetry": 0.8, "Vzz_axis": "along b"}, "Au3": {"isomer_shift_mm_per_s": null, "quadrupole_splitting_mm_per_s": 1.55, "Vzz_1e21_V_per_m2": 14.6, "asymmetry": 0.04, "Vzz_axis": "along c"}}}, "ground_state": {"method": "r²SCAN", "program": "dft", "energy_above_hull_meV_per_atom": 32, "magnetic_order": "none"}, "notes_on_the_results": {"notes": ["The parameters are for atoms at rest. Velocities are for the γ ray of 77.3 keV. The splitting has the sign of eQVzz, for the ground level's tabulated quadrupole moment Q of +547 mb (Stone, IAEA, INDC(NDS)-0833, 2021). A site's number counts its element's sites in the structure's order.", "At Au1 the isomer shift comes out as +2.02 mm/s.", "At Au2 the isomer shift comes out as +2.39 mm/s.", "At Au3 the isomer shift comes out as +1.66 mm/s.", "By Löwdin's projections in the DFT code, Au1's d orbitals hold 9.69 electrons, and dxy + dx²−y² − (dxz + dyz)/2 − dz² is +0.05, with z along the axis of Vzz; Au2's d orbitals hold 9.66 electrons, and dxy + dx²−y² − (dxz + dyz)/2 − dz² is +0.02, with z along the axis of Vzz; Au3's d orbitals hold 9.70 electrons, and dxy + dx²−y² − (dxz + dyz)/2 − dz² is −0.09, with z along the axis of Vzz. These counts move charge from anions to cations, so they compare only between sites with like neighbours, and to about 0.03 electron. A positive imbalance makes Vzz more positive, but uneven p orbitals, which aren't counted, often outweigh it.", "The isomer shift is against a source in Pt, from the density at the nucleus by a straight line that is fitted to the measured shifts of 12 sites. It misses those by nearly a fifth of their range, so the shift isn't given as a value."]}, "run_times": {"this_property": ["r²SCAN single point with electric field gradients (9 atoms, 2,304 k-points): 93 s on 16 vCPUs (Intel Xeon).", "r²SCAN single point with electric field gradients on a coarser k-mesh as a check (9 atoms, 1,080 k-points): 60 s on 4 vCPUs (Intel Xeon).", "r²SCAN single point (9 atoms, 450 k-points): 18 s on 16 vCPUs (AMD EPYC).", "Together these used 34 vCPU-minutes."]}}